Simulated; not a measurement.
{"formula": "ErAg2In", "space_group": "Fm-3m", "property": "relaxed structure and formation energy", "method": {"name": "r²SCAN", "program": "our DFT code", "known_error": "On compounds of trivalent lanthanides with 4f in the core in our tests, it missed measured volumes by 1.5% and five formation enthalpies by 0.1 eV per atom on average. Its competing phases and elements may have used one too. Put on one zero, their energies agreed within 0.13 meV per atom in nine of ten, but about one magnetic run in fifty ended in another state."}, "notes": ["A learned potential took the relaxation's first steps, and DFT finished it. No distortion of lower symmetry was looked for, except any that an order of spins or orbitals brings, so the crystal may be unstable against one.", "The hull is built from a list of measured and predicted phases of these elements, in the same method. Most of those were relaxed by a learned potential and then loosely by DFT, which in a few left the potential's cell as it was.", "The states at the Fermi level are averaged over about 0.1 eV.", "Our list of phases has no other structure of this formula, so none was compared.", "Er is calculated as trivalent, with its 4f electrons held in the core, so their moment and levels are left out. Its PAW file is pslibrary's, regenerated with an added f projector that was set by agreement with VASP."], "values": {"formation_energy_eV_per_atom": -0.404, "energy_above_hull_meV_per_atom": 0, "band_gap_eV": 0.0, "states_at_fermi_level_per_eV_per_atom": 0.33, "unenhanced_sommerfeld_coefficient_mJ_per_K2_per_mol_of_atoms": 0.77, "density_g_per_cm3": 10.09, "volume_Å3_per_atom": 20.48, "magnetic_order_without_4f_moments": "none", "dimensions_of_bonding": 3, "is_polar": false, "nearest_neighbours_Å": {"Ag–In": 2.99, "Er–Ag": 2.99}, "neighbours": {"Er": "8 Ag at 2.99 Å and 6 In at 3.45 Å", "Ag": "4 Er at 2.99 Å, 4 In at 2.99 Å and 6 Ag at 3.45 Å", "In": "8 Ag at 2.99 Å and 6 Er at 3.45 Å"}, "lowest_mixture_of_other_formulas": [{"formula": "ErAgIn", "space_group": "P-62m", "share_of_atoms": 0.75, "formation_energy_eV_per_atom": -0.492, "structure_is_by_analogy": true}, {"formula": "Ag", "share_of_atoms": 0.25}], "energy_above_that_mixture_meV_per_atom": -36}, "measured": ["Measured at an unlisted temperature: a = 6.882 Å (Galera et al., Journal of the Less Common Metals, 1984; COD 1509792). The relaxed volume is 0.5% larger.", "Measured: volume 20.37 Å³/atom (diffraction)."], "structure": {"cell": {"a": 6.894}, "sites": [["Er", "4a", 0, 0, 0], ["Ag", "8c", 0.25, 0.25, 0.25], ["In", "4b", 0.5, 0.5, 0.5]], "relaxed_in": "r²SCAN", "before_relaxation": {"source": "a measured one from the Crystallography Open Database", "space_group": "Fm-3m", "cell": {"a": 6.882}, "sites": [["Er", "4a", 0, 0, 0], ["Ag", "8c", 0.25, 0.25, 0.25], ["In", "4b", 0.5, 0.5, 0.5]]}}, "notes_on_the_results": {"notes": ["The formation energy is relative to hcp Er (with weak ferromagnetic 5d moments in r²SCAN; another order or stacking of that metal may lie slightly lower), fcc Ag and tetragonal In.", "The relaxed crystal is itself among the listed phases, one from the Materials Project, and the Materials Project or the COD lists a sample in its space group.", "Formation energies here have false steps from one lanthanide to the next. The energy above the hull mostly cancels these steps. These calculations overstate the lanthanides' contraction. In our r²SCAN tests against measured cells, insulators' volumes were typically 2% too large with Pr or Nd and 1 to 2% too small with Dy to Tm, against 0.5% too large with Y, La or Lu.", "No lower state came from starting with parallel spins."]}, "run_times": {"relaxation_and_ground_state": ["Our DFT code, r²SCAN single point, 4 runs (4 atoms): from 5 s (7×7×7 k-mesh, light settings) to 6 s (7×7×7 k-mesh, spin-polarised, light settings) on 4 vCPUs (AMD EPYC), summing to 23 s.", "Our DFT code, r²SCAN relaxation, 2 runs (4 atoms): 9 s (8×8×8 k-mesh, 5 steps) and 12 s (14×14×14 k-mesh, 2 steps) on 4 vCPUs (AMD EPYC).", "Our DFT code, r²SCAN single point with band energies (4 atoms, 8×8×8 k-mesh, bands at 108 k-points): 6 s on 4 vCPUs (AMD EPYC).", "Together these used 3.3 vCPU-minutes."]}}